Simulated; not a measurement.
{"formula": "La5Si2As", "space_group": "I4/mcm", "property": "orbital make-up of the electronic states", "method": {"name": "r²SCAN, with Löwdin's projections of the states", "program": "our DFT code", "known_error": "In our tests on 61 crystals, our DFT code and VASP agreed within 0.05 eV on a centre and 1 point on a share nine times in ten, but another choice of orbitals often changes a share by 10 to 60% of itself, and typically moves a centre by 0.1 eV, or by 0.3 for an early metal's d and 0.7 for a metal's p."}, "notes": ["Our DFT code projects the states on free atoms' orbitals, made orthogonal by Löwdin's method, and our own script averages over energy, so counts and shares are approximate.", "A shell's centre is the mean energy of the middle 80% of its filled states, over all its element's atoms, and its marks are the means around their 10% and 90% points. Its count includes its share of the bonds, so a formally empty shell has one too.", "Energies are from the Fermi level, and states are counted down to −12 eV, or −17 for La 5d, Si 3p, As 4s and As 4p. A shell may have gaps between its marks, so its centre is a mean and needn't be a level. Weight in a distant band can pull a mark far out, and the centre too.", "Densities of states are of both spins, and are converged to about 5%, except beside narrow peaks and in dips. Those at the Fermi level are averaged over about 0.1 eV, so beside a steep edge they take in its tail.", "The rest of the states lies in shells that aren't named, such as most elements' outer s, or in no orbital, as between the atoms. Most metals' empty p shells aren't projected on, so their neighbours' counts and shares take in part of that weight.", "The d shell of La is wide enough to take in part of the neighbours' states, so its weight in the filled states and at the Fermi level can be too high.", "The f shell of La is empty in the free atom, so its count is mixed in from other states, and its weight in the filled states and at the Fermi level depends much on the projection.", "The remaining notes are on the crystal's structure and ground state.", "r²SCAN can give a metal moments that are too large, or that the real one lacks, and can choose the wrong order."], "structure": {"cell": {"a": 8.011, "c": 14.096}, "sites": [["La", "4c", 0, 0, 0], ["La", "16l", 0.1754, 0.6754, 0.1454], ["Si", "8h", 0.3874, 0.8874, 0], ["As", "4a", 0, 0, 0.25]], "relaxed_in": "r²SCAN", "starting_structure": "a calculated one from the Alexandria database"}, "values": {"filled_shells": {"La 5d": {"electrons_per_atom": 2.2, "centre_eV": -1.65, "lower_mark_eV": null, "upper_mark_eV": -0.3}, "La 4f": {"electrons_per_atom": 0.1, "centre_eV": -1.41, "lower_mark_eV": -4.0, "upper_mark_eV": -0.2}, "Si 3p": {"electrons_per_atom": 2.8, "centre_eV": -2.15, "lower_mark_eV": -4.1, "upper_mark_eV": -1.0}, "As 4s": {"electrons_per_atom": 1.5, "centre_eV": -10.74, "lower_mark_eV": -10.9, "upper_mark_eV": -10.6}, "As 4p": {"electrons_per_atom": 3.8, "centre_eV": -2.87, "lower_mark_eV": -3.4, "upper_mark_eV": -1.9}}, "states_at_the_fermi_level_per_eV_per_atom": 0.67, "mean_states_per_eV_per_atom_in_ranges_from_the_fermi_level": {"−1.5 to 0 eV": 0.68, "−0.3 to 0 eV": 0.66, "0 to 0.3 eV": 0.87, "0 to 1.5 eV": 1.09}, "shares_at_the_fermi_level_percent": {"La 5d": 76, "La 4f": 8, "Si 3p": 5, "As 4p": 3, "the rest": 8}, "states_at_the_fermi_level_per_eV_per_atom_of_its_element": {"La 5d": 0.82, "La 4f": 0.089, "Si 3p": 0.14, "As 4s": 0.022, "As 4p": 0.14}}, "ground_state": {"method": "r²SCAN", "program": "our DFT code", "energy_above_hull_meV_per_atom": 43, "magnetic_order": "ferromagnetic"}, "notes_on_the_results": {"notes": ["Part of La 5d lies far down, among the s bands, which pull its lower mark down to −5.5 eV, so that isn't given as a value.", "Within 1.5 eV of the Fermi level the density of states, per eV and atom and averaged over about 0.1 eV, is highest (1.77) at the upper end of that range. Within 1.5 eV of the Fermi level it is lowest (0.23) at −1.10 eV."]}, "run_times": {"this_property": ["Our DFT code, r²SCAN single point with density of states (16 atoms, 5×5×5 k-mesh, 10×10×10 k-mesh for the density of states, spin-polarised): 1.8 min on 16 vCPUs (AMD EPYC)."]}}